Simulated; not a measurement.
{"formula": "Cu2ZnSiS4", "space_group": "I-42m", "property": "point defect", "of": {"defect": "Mg on Cu's site"}, "method": {"name": "r²SCAN supercell at one k-point, searched from several starting structures in PBEsol, corrected for its size, and set against HSE06's band edges", "program": "VASP 6.6.1, with our DFT code for the band edges and the permittivity, and pydefect 0.10.1 for the correction"}, "notes": ["Charges from +1 to −1 were calculated, in a supercell of 48 atoms whose images lie 9.8 Å apart. There, at one mean-value k-point, away from Γ, VASP relaxed nine defect structures with PBEsol, and then, with r²SCAN, the best at each charge that the defect held. A relaxation stops, often at its first step in the second functional, once it is predicted to gain under 4 meV more in the first or 8 meV in the second, and that gain is counted. One that runs out of steps may have up to 50 meV left. The size correction (after Kumagai and Oba) uses a static permittivity of 8.4 to 9.4 by axis.", "The remaining notes are on the crystal's structure and ground state.", "r²SCAN puts Cu's and Ag's filled d levels too high, so such a compound's gap is typically 0.6 to 1.1 eV too narrow, and can close."], "caution": "Some of these results are doubtful; see the notes after them.", "structure": {"cell": {"a": 5.225, "c": 10.486}, "sites": [["Cu", "4d", 0, 0.5, 0.25], ["Zn", "2a", 0, 0, 0], ["Si", "2b", 0, 0, 0.5], ["S", "8i", 0.2333, 0.2333, 0.3772]], "relaxed_in": "r²SCAN", "starting_structure": "a calculated one from the Alexandria database"}, "values": {"host_band_gap_eV": 2.54, "stable_charges": [1, -1], "further_charges_may_be_stable": true, "transition_levels": [{"charges": "+1/-1", "above_valence_band_eV": 2.5, "below_conduction_band_eV": 0.05}], "formation_energy_with_fermi_level_at_valence_band_top_eV": {"+1": -0.12, "-1": 4.88}, "formation_energy_with_fermi_level_in_mid_gap_eV": 1.16, "growth_for_these_energies": {"favours_the_defect": "most", "chemical_potentials_from_elements_at_0_K_eV": {"Mg": -2.46, "Cu": -0.06}, "in_equilibrium_with": ["solid Cu₄Si from our own calculations", "solid SiS₂ from the Materials Project", "solid ZnS from the Materials Project", "solid Mg₂SiS₄ from the Materials Project"]}}, "ground_state": {"method": "r²SCAN", "program": "our DFT code", "energy_above_hull_meV_per_atom": 0, "magnetic_order": "none"}, "notes_on_the_results": {"notes": ["Aligned by the mean electrostatic potential, HSE06's valence-band top lies 0.73 eV below r²SCAN's, and its conduction-band bottom 0.15 eV above r²SCAN's, whose gap is 1.67 eV with the supercell's settings. Unless it is said below, a deep level stays put while those edges move, so its depth changes by that edge's shift.", "The level (+1/−1) takes more than one electron at once, but there the charge 0 lies 0.01 eV higher by a hydrogen-like estimate, so near that a negative U isn't shown.", "At a charge of +1, it has 4 S at 2.39 Å, where Cu had 4 S at 2.28 Å. At a charge of −1, it has 4 S at 2.36 to 2.49 Å and 1 Zn at 2.83 Å, where Cu had 4 S at 2.28 Å, and lies 0.3 Å off the site, and one Zn atom has moved 0.9 Å towards the defect's site.", "With the Fermi level less than 0.12 eV above the valence-band top its energy is below zero, so it would form until it had pushed the Fermi level back.", "The level (+1/−1) lies so near the conduction-band bottom that the charge −1 may not be stable. This Mg has its usual valence at a charge of +1, so at −1 the last electrons may be trapped on the host's atoms beside it, or lie in its own 3s shell. Only the nearest neighbours are listed, so longer bonds may be left out. HSE06 often makes so wide a gap too narrow, by a few tenths of an eV or, in the widest, by over 2 eV, so levels may lie further from one edge or both than is given, and one just inside the true gap may be missed. The edges' error also passes into the formation energies of charged states, and of those with a shallow or localised carrier.", "Another form of this crystal is 4 meV per atom lower, so this one may be unstable to a distortion that this supercell can't hold."], "on_the_method": {"known_error": "Twenty donors' levels were 0.15 eV from measured ones on average, but the seven deeper than 0.1 eV were 0.4 off and the worst 1.4; formation energies were 0.5 eV off for Schottky and Frenkel pairs, nearly all in halides, and a like calculation of neutral oxygen vacancies was 0.8 eV off."}}, "run_times": {"this_property": ["Our DFT code, r²SCAN single point (8 atoms, 75 k-points): 6 s on 4 vCPUs (AMD EPYC).", "Our DFT code, HSE06 single point with band energies (8 atoms, 75 k-points, bands at 3 k-points): 46 s on 16 vCPUs (AMD EPYC).", "Our DFT code, r²SCAN single point with band energies (8 atoms, 147 k-points, bands at 4 k-points): 6 s on 4 vCPUs (AMD EPYC).", "Our DFT code, r²SCAN DFPT Γ-point phonons, permittivity and Born charges with their ground state (8 atoms, 5×5×5 k-mesh, further k-points of its own for the field's response): 24 s on 16 vCPUs (AMD EPYC).", "pydefect, finite-size charge corrections, 11 runs: 2 s each on 4 vCPUs, summing to 22 s.", "Its runs, timed or not, include those on the perfect crystal, and any on an element, but not those behind its hull of competing phases."]}}